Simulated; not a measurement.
{"formula": "CaAuIn3", "space_group": "I4mm", "property": "optical response and colour of a metal", "method": {"name": "r²SCAN", "program": "dft", "known_error": "In our tests on 21 metals, its reflectance near 633 nm missed the measured one by 4 percentage points in the median, but by 19 to 28 in copper, TiN and AuAl₂, and in an earlier test by 38 in VN."}, "notes": ["The spectrum is that of independent particles, without local fields or spin–orbit coupling. The free electrons' damping isn't calculated, but taken as 0.1 eV. The transitions between bands are smeared by 0.1 eV, and their lifetimes, which would smooth peaks and dips, are left out.", "A reflectance is a flat surface's at normal incidence, and the colour is that of its mirror reflection in daylight. They and ε are means over polarisations. The film is free-standing and has that mean ε, and the sunlight is AM1.5G. The sphere is far smaller than the wavelength, and a value for a range is a mean over photon energy.", "r²SCAN puts the filled d bands of Au too high, so any transitions from them begin too low, in a true metal by some tenths of an eV.", "The lowest plasmon is taken as the first energy at which ε₁ rises through zero with an ε₂ under 2, or under 5 if that zero is sharp. The strongest peak of energy loss can lie far higher. Over 8 eV ε₁ often grazes zero, so the plasmon can be many eV wide, and another zero could have counted. Its energy hasn't been tested against measurement."], "structure": {"cell": {"a": 4.426, "c": 12.874}, "sites": [["Ca", "2a", 0, 0, 0], ["Au", "2a", 0, 0, 0.4161], ["In", "2a", 0, 0, 0.6231], ["In", "4b", 0, 0.5, 0.2779]], "relaxed_in": "r²SCAN", "starting_structure": "a calculated one from the Alexandria database"}, "values": {"unscreened_plasma_energy_of_free_electrons_eV": 5.41, "least_unscreened_plasma_energy_over_polarisations_eV": 3.59, "polarisation_of_plasmon_and_onset": "across c", "lowest_plasmon_eV": 10.93, "interband_onset_eV": null, "reflectance_percent": {"450 nm": 62, "550 nm": 63, "633 nm": 64, "650 nm": 64}, "permittivity_at_633_nm": {"ε1": -6.5, "ε2": 27}, "interband_ε2": {"0.5 eV": 20, "0.75 eV": 21, "1 eV": 19, "1.25 eV": 28, "1.5 eV": 29, "2 eV": 25, "3 eV": 15, "5 eV": 3.1}, "plasmonic_quality_−ε1/ε2_at_633_nm": 0.24, "colour_CIELAB": {"L*": 83, "a*": -2, "b*": 0, "C*": 2}, "sunlight_absorbed_by_an_opaque_piece_percent": 36, "daylight_through_a_10_nm_film_percent": 16, "width_of_hyperbolic_range_eV": 0.0, "absorption_of_a_small_sphere_in_water_um2_per_um3": {"400 to 700 nm": 13, "700 to 1350 nm": 4.6}, "mean_interband_ε2_from_800_to_2500_nm": 23}, "ground_state": {"method": "r²SCAN", "program": "dft", "energy_above_hull_meV_per_atom": 28, "magnetic_order": "none"}, "notes_on_the_results": {"notes": ["The free electrons' plasma energy is 5.41 eV (6.1 across c and 3.6 along c). The plasmon is given for light polarised across c, where the crystal conducts best. That polarisation's ε₁ first rises through zero at 1.40 eV, but with an ε₂ of 20 that is too damped to count as a plasmon. The lowest zero that is sharp, or has little loss, is the plasmon at 10.93 eV.", "Up to 8 eV, the mean ε₂ of the transitions between bands has a local peak of 35 at 1.7 eV. For light polarised across c, the ε₂ of the transitions between bands is already over 1 at 0.3 eV, the lowest energy that is looked at, so no onset is given. A clear window, in which it stays under 1 just above the plasmon, is looked for only where the plasmon lies under 5 eV.", "The absorption of a small sphere of it in water has no strong, clear peak between 0.5 and 5 eV, but rises to 163 μm² per μm³ by 5 eV. The sphere's plasmon needs ε₁ near −3.5 and a small ε₂.", "From 0.61 eV to 1.40 eV, ε₁ is negative for one polarisation and positive for another, and that is the widest of several such stretches. But to count as hyperbolic it has to be larger in size than ε₂ in both, and no such range is 0.05 eV wide. Within that stretch it comes nearest at 0.95 eV, where ε is −22 + 25i across c and 20 + 22i along c."]}, "run_times": {"this_property": ["r²SCAN single point with independent-particle optics (5 atoms, 512 k-points, 76 bands, k·p interpolation between the k-points): 61 s on 4 vCPUs (AMD EPYC)."]}}